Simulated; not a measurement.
{"molecule": "ReCl", "what": "The cross section and rate for the ionisation of rhenium monochloride by electrons, with its polarisability, in the gas", "formula": "ClRe", "about": "Each species is calculated as one molecule in vacuum, in its lowest form found. Molecules are chosen to fill series, and some have never been made.", "series": ["The ions of MCl, in the gas", "The ions of ReX, in the gas", "The ions of ReOₙCl, in the gas", "The ions of ReClₙ, in the gas"], "method": {"structure": "The lowest form found of the neutral, a quintet, from starts that the learned potential OrbMol-v2 proposed. It was relaxed in ωB97X-D3(BJ), in PySCF.", "cross_section": "The binary-encounter-Bethe (BEB) model of Kim and Rudd (Phys. Rev. A 50, 3954), a formula with no fitted constant, on the binding and kinetic energies of Hartree–Fock orbitals from PySCF 2.15.1. Those are in def2-TZVP. The level with the largest share (75%) of the orbital that ωB97X-D3(BJ)'s ion lacks is moved to ωB97M-V's vertical ionisation energy, as is any that lies above that, and the others keep Hartree–Fock's energies, which are often too deep. The rates depend strongly on those levels, so they're rougher than the peak. It's the total over all the ions that a collision gives, but leaves out excitation followed by autoionisation. Orbitals of like energies are listed together. Atoms beyond Ne have that basis uncontracted, and SBKJC core potentials, after Huo and Kim (Chem. Phys. Lett. 319, 576). Ionisation from those cores is left out.", "on_G₀W₀'s_levels": "The same sum, on ωB97X-D3(BJ)'s orbitals in that basis, with their binding energies from PySCF's G₀W₀ (density-fitted, by analytic continuation), and with no level moved. Each estimates a band of the photoelectron spectrum, without spin–orbit coupling, though beyond about 20 eV a real band often breaks up into satellites. Levels that DFT puts deeper than 40 eV only keep DFT's energies, and are marked so. A level's make-up is Löwdin's, in the free atoms' orbitals. Each spin has levels of its own, which only roughly stand for the ion's multiplets.", "dipole_and_polarisability": "ωB97M-V without its VV10 term, in PySCF, with all electrons in x2c-TZVPPall and diffuse functions. The polarisability is the electronic part alone, from the dipole in small static fields."}, "checks_against_measurements": ["On 1 measured peak cross section of a transition metal's compound, BEB on Hartree–Fock's levels is off by 0.30 Å² (2.0%), but that is too few to judge. BEB on G₀W₀'s levels is off by 9.7%.", "The rates, and the cross sections away from the peak, aren't checked.", "On 23 measured first photoelectron bands of transition metals' compounds (mostly closed shells), G₀W₀ is off by a mean of 0.25 eV (2.6%) and at most 0.7 eV, which passes the limit of 5% that was set beforehand. Their deeper levels aren't checked.", "On 16 measured polarisabilities (of hydrides, halides, three metallocenes and OsO4), ωB97M-V is off by a mean of 0.31 Å³ (3.6%), which passes the limit of 6% that was set beforehand, as do its trends. It had no case like this one, so this counts as unchecked."], "doubts": ["Some of these results are doubtful; see the notes after them."], "vertical_ionisation_energy_eV": {"ωB97M-V": 8.15, "PBE0-D3(BJ)": 7.77, "r²SCAN-D4": 7.68, "B2GP-PLYP-D3(BJ)": 7.97, "CCSD(T)": 7.93}, "Hartree–Fock_orbitals_[binding_eV,kinetic_eV,electrons]": [[6.6, 9.8, 1, "moved to the ionisation energy"], [10.9, 31.2, 1], [11.1, 39.7, 2], [12.7, 22.5, 2], [13.0, 51.4, 2], [14.4, 26.1, 1], [14.7, 36.0, 2], [14.8, 32.1, 1], [29.2, 15.9, 2], [54.7, 54.4, 3], [62.6, 52.5, 3], [98.5, 40.3, 1], [104.0, 38.8, 1]], "BEB_cross_section_Å²": {"10 eV": 0.366, "12 eV": 0.859, "15 eV": 2.04, "20 eV": 4.17, "30 eV": 6.61, "50 eV": 8.24, "70 eV": 8.41, "100 eV": 8.01, "200 eV": 6.23, "500 eV": 3.62, "1000 eV": 2.19}, "its_peak": {"eV": 66, "Å²": 8.42}, "BEB_rate_coefficient_for_Maxwellian_electrons_m³_per_s": {"kT = 2 eV": {"value": 4.8e-16, "with_the_methods'_highest_and_lowest_ionisation_energies": [4.8e-16, 6.2e-16]}, "kT = 3 eV": {"value": 3e-15, "with_the_methods'_highest_and_lowest_ionisation_energies": [3e-15, 3.5e-15]}, "kT = 5 eV": {"value": 1.6e-14, "with_the_methods'_highest_and_lowest_ionisation_energies": [1.6e-14, 1.7e-14]}, "kT = 10 eV": {"value": 7e-14, "with_the_methods'_highest_and_lowest_ionisation_energies": [7e-14, 7.4e-14]}}, "on_G₀W₀'s_levels": {"G₀W₀_levels_[binding_eV,kinetic_eV,electrons,make-up]": [[7.2, 20.3, 1, "71% Re 6s, 27% Re 5d"], [9.4, 28.8, 1, "54% Re 6s, 42% Re 5d"], [9.4, 44.6, 2, "64% Re 5d, 34% Cl 3p"], [10.0, 49.6, 2, "100% Re 5d"], [12.0, 23.1, 2, "91% Cl 3p"], [12.8, 28.6, 2, "65% Cl 3p, 34% Re 5d"], [13.3, 27.3, 1, "80% Cl 3p"], [13.7, 29.2, 1, "73% Cl 3p"], [24.7, 16.0, 2, "91% Cl 3s"], [51.0, 54.1, 3, "100% Re 5p", "DFT's"], [54.1, 53.3, 3, "100% Re 5p", "DFT's"], [89.6, 40.6, 1, "100% Re 5s", "DFT's"], [91.9, 40.1, 1, "100% Re 5s", "DFT's"]], "BEB_cross_section_Å²": {"8 eV": 0.154, "10 eV": 0.659, "12 eV": 1.61, "15 eV": 3.4, "20 eV": 5.91, "30 eV": 8.69, "50 eV": 10.4, "70 eV": 10.5, "100 eV": 9.85, "200 eV": 7.53, "500 eV": 4.31, "1000 eV": 2.59}, "its_peak": {"eV": 62, "Å²": 10.5}, "BEB_rate_coefficient_for_Maxwellian_electrons_m³_per_s": {"kT = 2 eV": 9e-16, "kT = 3 eV": 5e-15, "kT = 5 eV": 2.4e-14, "kT = 10 eV": 9.6e-14}, "agreement": "Its first level, at 7.20 eV, is 8% below ωB97M-V's vertical ionisation energy without its spin–orbit shift. Its peak is 25% above that on Hartree–Fock's levels, and its rate at kT = 3 eV is 68% above theirs."}, "in_ωB97M-V": {"dipole_moment_D": 2.57, "mean_polarisability_Å³": 10.7}, "atoms_in_ωB97X-D3(BJ)_Å": "Re 0.000 0.000 0.000; Cl -1.325 -1.741 -0.217", "notes_on_the_results": {"doubts": ["The spin–orbit shift, which is only rough for a transition metal's ions, is 0.30 eV for the vertical ionisation energy.", "The methods disagree on the spin of ReCl: the septet is lower in PBE0-D3(BJ) and r²SCAN-D4, by up to 0.31 eV. The relaxed ReCl is taken as the quintet in every method.", "The methods disagree on the spin of ReCl: in CCSD(T) the septet, at the anion's structure, is 0.11 eV below the relaxed quintet that is given, in electronic energy."]}, "run_times": ["ωB97X-D3(BJ) relaxations of a neutral species, with its vibrations, and its single points in four functionals and with spin–orbit coupling, and its ions at that structure, its Hartree–Fock orbitals and its dipole in small fields, in PySCF (2 atoms): 367 s on 4 vCPUs (AMD EPYC).", "ωB97X-D3(BJ) single points of a neutral and its cation, with the neutral's Hartree–Fock orbitals and G0W0 levels, in PySCF (2 atoms): 31 s on 4 vCPUs (AMD EPYC)."]}